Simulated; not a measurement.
{"subject": "Diffusion of Mo along the Σ5 (310)[001] symmetric tilt boundary of Cu (fcc)", "series": ["Solutes and the host's own atoms diffusing along the Σ5 (310)[001] symmetric tilt boundary of Cu (fcc), in which the moving element changes", "Diffusion of Mo along grain boundaries of Cu (fcc), in which the boundary changes", "Diffusion of Mo along the Σ5 (310)[001] symmetric tilt boundary of metals, in which the host changes"], "method": "Plane-wave PAW r²SCAN, at a cutoff of 450 eV, with no spin–orbit coupling, zero-point energy, tunnelling or entropy. The periodic cell has 160 sites and one defect, 9.1 Å from its images. Its size is fixed, as are the atoms at its second boundary, 11.6 Å away. The perfect crystal's cell has 108 sites, and meshes that are about as dense. A learned potential proposed the defect's forms and the hops between them, some of several atoms at once, within about 4.5 Å of the boundary. An optimiser of ours then relaxed on r²SCAN's forces the forms that might be lowest, and the forms and saddles of the lowest routes, aiming at 0.03 eV/Å, on 4 k-points and with a Gaussian smearing of 0.25 eV. It passed by those of the host's hops that the potential, corrected by the case's DFT results, put about 0.3 eV or more under their route's top. Hops in which atoms pass from site to site in a ring round the cell were left out. Each relaxed hop was traced from end to end, in steps that move no atom by more than about 1 Å, so a short one may have no points but its ends and its top. No frequencies were calculated. Each energy is a single point on 32 k-points, with a search for lower electronic states, extrapolated from a smearing of 0.15 eV. There the program solves a few k-points and interpolates to the rest, and the search's trials take a coarser mesh. The other methods are such single points on r²SCAN's deciding structures, on 32 k-points, scaled to their own volume of Cu: PBEsol (360 eV, lengths × 0.9964) and RPBE (360 eV, lengths × 1.0269). Lengths, charges and moments are r²SCAN's. A route is a chain of hops that carries Mo on without end, at least partly along the named direction, and its migration barrier is its highest point over that defect's lowest form. A guest and its vacancy or extra atom travel together, within about half the cell's width, so routes on which they part are left out. Each activation energy counts from the lowest state in its own cell, so where the boundary binds the mover it can have a higher one than the crystal and still carry more. An activation energy adds the cost of forming that defect from the lowest state of Mo in the same cell, with the host's atoms taken from or given to the perfect crystal.", "known_errors": "In random cases without a gap, a second search, twice as hard and on another potential, changed the easiest direction's value by 0.03 eV on average (2% of the mean value), and by over 0.1 eV in 4 of 32, and the other direction's by 0.02 eV on average (1% of the mean value), and by over 0.1 eV in 3 of 32. In tests, mostly of metals' grain boundaries, a new search in a cell of about twice the area changed the easiest direction's value by 0.15 eV on average (8% of the mean value), and by over 0.1 eV in 7 of 12, and the other direction's by 0.13 eV on average (6% of the mean value), and by over 0.1 eV in 3 of 11. One ordered boundary or interface at 0 K isn't a real one, which is more disordered and has many routes.", "lab_check": "This sort missed its lab check, of activation energies in metals. Differences between guests in one metal were off by 0.41 eV, or 148% of their measured size. Differences between metals' self-diffusion were off by 0.50 eV, or 54% of their measured size. Most guests' measurements are of the triple product, which includes segregation, and were compared with the route's top over the guest in the perfect crystal. The median of three of our higher-energy boundaries stood for a polycrystal. Each was taken in its easiest direction, though a real polycrystal needs the harder ones too.", "clean_boundary": {"method": "r²SCAN", "crystal": "fcc", "sigma": 5, "disorientation_deg": 36.87, "energy_J_m2": 0.972, "excess_volume_A": 0.33, "work_of_separation_J_m2": 2.82, "roomiest_hole_radius_A": 2.03, "roomiest_hole_radius_in_the_bulk_A": 1.79, "repeat_in_coincidence_cells": 1, "found_by": "A search of 1,189 trials on interatomic potentials, ranked by the learned PET-MAD, varied the grains' slide, the boundary's number of atoms and its repeat, at the crystal's composition. r²SCAN relaxed the lowest candidates, and this is the lowest of those that ended soundly, or the simplest that ties with it."}, "in_the_perfect_crystal": [{"defect": "Mo on a site", "searched": {"PET-MAD": {"starts": 5, "forms": 1}, "r²SCAN": {"forms": 1}}, "forms": [{"form": "A", "Mo": {"neighbours_A": {"Cu": [2.57, 2.57, 2.57, 2.57, 2.57, 2.57, 2.57, 2.57, 2.57, 2.57, 2.57, 2.57]}, "next_atom_beyond_those_A": 3.57, "Voronoi_volume_A3": 12.0, "from_the_nearest_Cu_site_A": 0.0, "Bader_charge_e": 0.55, "moment_muB": 0.0}, "over_the_lowest_form_eV": {"r²SCAN": 0.0}}], "lowest_form_over_the_lowest_state_of_Mo_here_eV": {"r²SCAN": 0.0, "PBEsol": 0.0, "RPBE": 0.0}}, {"defect": "Mo in place of Cu, with one Cu vacancy", "searched": {"PET-MAD": {"starts": 20, "forms": 6, "paths": 9}, "r²SCAN": {"forms": 6, "paths": 2}}, "forms": [{"form": "A", "Mo": {"neighbours_A": {"Cu": [2.56, 2.57, 2.57, 2.57, 2.57, 2.57, 2.57, 2.58, 2.58, 2.58, 2.58, 2.58]}, "next_atom_beyond_those_A": 3.56, "Voronoi_volume_A3": 12.1, "from_the_nearest_Cu_site_A": 0.02, "Bader_charge_e": 0.55, "moment_muB": 0.0}, "emptiest_Cu_site_before_it_was_emptied": {"neighbours_A": {"Cu": [2.53, 2.53, 2.53, 2.53, 2.53, 2.53, 2.53, 2.53, 2.53, 2.53, 2.53, 2.53]}, "next_atom_beyond_those_A": 3.58, "Voronoi_volume_A3": 11.4}, "nearest_atom_to_that_site_now_A": 2.47, "Mo_to_that_A": 4.36, "over_the_lowest_form_eV": {"r²SCAN": 0.0}}, {"form": "B", "Mo": {"neighbours_A": {"Cu": [2.56, 2.57, 2.57, 2.57, 2.57, 2.57, 2.57, 2.57, 2.57, 2.57, 2.57, 2.57]}, "next_atom_beyond_those_A": 3.57, "Voronoi_volume_A3": 12.0, "from_the_nearest_Cu_site_A": 0.0, "Bader_charge_e": 0.54, "moment_muB": 0.08}, "emptiest_Cu_site_before_it_was_emptied": {"neighbours_A": {"Cu": [2.53, 2.53, 2.53, 2.53, 2.53, 2.53, 2.53, 2.53, 2.53, 2.53, 2.53, 2.53]}, "next_atom_beyond_those_A": 3.58, "Voronoi_volume_A3": 11.4}, "nearest_atom_to_that_site_now_A": 2.49, "Mo_to_that_A": 3.58, "over_the_lowest_form_eV": {"r²SCAN": 0.06}}, {"form": "C", "Mo": {"neighbours_A": {"Cu": [2.53, 2.53, 2.53, 2.53, 2.57, 2.57, 2.61, 2.61, 2.61, 2.61, 2.63]}, "next_atom_beyond_those_A": 3.44, "Voronoi_volume_A3": 13.1, "from_the_nearest_Cu_site_A": 0.12, "Bader_charge_e": 0.58, "moment_muB": 0.87}, "emptiest_Cu_site_before_it_was_emptied": {"neighbours_A": {"Cu": [2.53, 2.53, 2.53, 2.53, 2.53, 2.53, 2.53, 2.53, 2.53, 2.53, 2.53, 2.53]}, "next_atom_beyond_those_A": 3.58, "Voronoi_volume_A3": 11.4}, "nearest_atom_to_that_site_now_A": 2.4, "Mo_to_that_A": 2.4, "over_the_lowest_form_eV": {"r²SCAN": 0.06}}, {"form": "D", "Mo": {"neighbours_A": {"Cu": [2.56, 2.57, 2.57, 2.57, 2.57, 2.57, 2.58, 2.58, 2.58, 2.58, 2.59, 2.6]}, "next_atom_beyond_those_A": 3.56, "Voronoi_volume_A3": 12.1, "from_the_nearest_Cu_site_A": 0.02, "Bader_charge_e": 0.56, "moment_muB": 0.46}, "emptiest_Cu_site_before_it_was_emptied": {"neighbours_A": {"Cu": [2.53, 2.53, 2.53, 2.53, 2.53, 2.53, 2.53, 2.53, 2.53, 2.53, 2.53, 2.53]}, "next_atom_beyond_those_A": 3.58, "Voronoi_volume_A3": 11.4}, "nearest_atom_to_that_site_now_A": 2.43, "Mo_to_that_A": 5.03, "over_the_lowest_form_eV": {"r²SCAN": 0.07}}], "lowest_form_over_the_lowest_state_of_Mo_here_eV": {"r²SCAN": 1.12, "PBEsol": 1.21, "RPBE": 0.97}, "main_hops": [{"hop": 1, "between_forms": ["C", "C"], "atoms_that_move_A": [["Mo", 2.28]], "Mo_at_the_top": {"neighbours_A": {"Cu": [2.43, 2.43, 2.43, 2.44, 2.75, 2.76, 2.76, 2.76]}, "next_atom_beyond_those_A": 3.27, "Voronoi_volume_A3": 15.1, "Bader_charge_e": 0.64, "moment_muB": 1.7}, "top_over_its_two_ends_eV": {"r²SCAN": [0.79, 0.79]}, "top_over_the_lowest_form_eV": {"r²SCAN": 0.86}}], "lowest_route_in_any_direction": {"hops_in_a_repeat": 5, "repeat_A": 2.53, "highest_hop": 1, "migration_barrier_eV": {"r²SCAN": 0.86, "PBEsol": 0.96, "RPBE": 0.9}}}, {"defect": "Mo as an interstitial, or on a site beside an interstitial Cu atom", "not_calculated": "The learned potential put this defect's forms, and any routes that it found, over 1 eV above another's."}], "at_the_boundary": [{"defect": "Mo on a site", "searched": {"PET-MAD": {"starts": 25, "forms": 9}, "r²SCAN": {"forms": 1}}, "forms": [{"form": "A", "Mo": {"height_A": 0.01, "neighbours_A": {"Cu": [2.65, 2.65, 2.68, 2.68, 2.68, 2.68, 2.82, 2.83, 2.83, 2.84, 2.84, 2.84, 2.86, 2.87]}, "next_atom_beyond_those_A": 3.53, "Voronoi_volume_A3": 14.6, "from_the_nearest_Cu_site_A": 0.03, "Bader_charge_e": 0.68, "moment_muB": 1.37}, "over_the_lowest_form_eV": {"r²SCAN": 0.0}}], "lowest_form_over_the_lowest_state_of_Mo_here_eV": {"r²SCAN": 0.0, "PBEsol": 0.0, "RPBE": 0.0}}, {"defect": "Mo in place of Cu, with one Cu vacancy", "searched": {"PET-MAD": {"starts": 202, "forms": 174, "paths": 232}, "r²SCAN": {"forms": 21, "paths": 14, "further_tops_looked_at": 6}}, "forms": [{"form": "A", "Mo": {"height_A": 0.01, "neighbours_A": {"Cu": [2.63, 2.66, 2.67, 2.68, 2.68, 2.68, 2.82, 2.82, 2.82, 2.83, 2.83, 2.84, 2.86, 2.86]}, "next_atom_beyond_those_A": 3.47, "Voronoi_volume_A3": 14.5, "from_the_nearest_Cu_site_A": 0.03, "Bader_charge_e": 0.68, "moment_muB": 1.34}, "emptiest_Cu_site_before_it_was_emptied": {"height_A": 1.15, "neighbours_A": {"Cu": [2.29, 2.42, 2.44, 2.44, 2.44, 2.51, 2.52, 2.52, 2.65, 2.65]}, "next_atom_beyond_those_A": 3.43, "Voronoi_volume_A3": 11.9}, "nearest_atom_to_that_site_now_A": 1.97, "Mo_to_that_A": 4.62, "over_the_lowest_form_eV": {"r²SCAN": 0.0}}, {"form": "B", "Mo": {"height_A": 1.26, "neighbours_A": {"Cu": [2.49, 2.53, 2.56, 2.58, 2.6, 2.63, 2.79, 2.8, 2.82, 2.82, 2.83, 2.89]}, "next_atom_beyond_those_A": 3.25, "Voronoi_volume_A3": 14.1, "from_the_nearest_Cu_site_A": 0.41, "Bader_charge_e": 0.63, "moment_muB": 1.11}, "emptiest_Cu_site_before_it_was_emptied": {"height_A": 1.15, "neighbours_A": {"Cu": [2.29, 2.42, 2.44, 2.44, 2.44, 2.51, 2.52, 2.52, 2.65, 2.65]}, "next_atom_beyond_those_A": 3.43, "Voronoi_volume_A3": 11.9}, "nearest_atom_to_that_site_now_A": 1.81, "Mo_to_that_A": 2.22, "over_the_lowest_form_eV": {"r²SCAN": 0.49}}, {"form": "C", "Mo": {"height_A": 1.08, "neighbours_A": {"Cu": [2.54, 2.55, 2.58, 2.64, 2.67, 2.67, 2.69, 2.79, 2.84, 2.88, 2.94, 2.95, 3.13]}, "next_atom_beyond_those_A": 3.22, "Voronoi_volume_A3": 14.6, "from_the_nearest_Cu_site_A": 0.59, "Bader_charge_e": 0.65, "moment_muB": 1.35}, "emptiest_Cu_site_before_it_was_emptied": {"height_A": 0.0, "neighbours_A": {"Cu": [2.41, 2.41, 2.43, 2.43, 2.43, 2.43, 2.51, 2.51, 2.56, 2.56]}, "next_atom_beyond_those_A": 3.46, "Voronoi_volume_A3": 11.4}, "nearest_atom_to_that_site_now_A": 2.0, "Mo_to_that_A": 2.0, "over_the_lowest_form_eV": {"r²SCAN": 0.5}}, {"form": "D", "Mo": {"height_A": 2.04, "neighbours_A": {"Cu": [2.47, 2.51, 2.56, 2.57, 2.57, 2.58, 2.61, 2.62, 2.63, 2.64, 2.75, 2.75]}, "next_atom_beyond_those_A": 3.37, "Voronoi_volume_A3": 12.5, "from_the_nearest_Cu_site_A": 0.14, "Bader_charge_e": 0.57, "moment_muB": 0.0}, "emptiest_Cu_site_before_it_was_emptied": {"height_A": 2.1, "neighbours_A": {"Cu": [2.41, 2.42, 2.51, 2.51, 2.53, 2.53, 2.55, 2.55, 2.55, 2.55, 2.83, 2.83]}, "next_atom_beyond_those_A": 3.56, "Voronoi_volume_A3": 11.8}, "nearest_atom_to_that_site_now_A": 1.99, "Mo_to_that_A": 3.7, "over_the_lowest_form_eV": {"r²SCAN": 0.76}}, {"form": "E", "Mo": {"height_A": 2.03, "neighbours_A": {"Cu": [2.46, 2.49, 2.54, 2.56, 2.56, 2.61, 2.65, 2.66, 2.66, 2.74, 2.76]}, "next_atom_beyond_those_A": 3.37, "Voronoi_volume_A3": 13.4, "from_the_nearest_Cu_site_A": 0.15, "Bader_charge_e": 0.58, "moment_muB": 0.0}, "emptiest_Cu_site_before_it_was_emptied": {"height_A": 2.71, "neighbours_A": {"Cu": [2.44, 2.44, 2.5, 2.51, 2.51, 2.52, 2.52, 2.54, 2.56, 2.56, 2.56, 2.89]}, "next_atom_beyond_those_A": 3.55, "Voronoi_volume_A3": 11.6}, "nearest_atom_to_that_site_now_A": 1.96, "Mo_to_that_A": 2.41, "over_the_lowest_form_eV": {"r²SCAN": 0.83}}, {"form": "F", "Mo": {"height_A": 1.02, "neighbours_A": {"Cu": [2.34, 2.52, 2.54, 2.55, 2.56, 2.57, 2.57, 2.58, 2.69, 2.74]}, "next_atom_beyond_those_A": 3.35, "Voronoi_volume_A3": 13.1, "from_the_nearest_Cu_site_A": 0.19, "Bader_charge_e": 0.56, "moment_muB": -0.0}, "emptiest_Cu_site_before_it_was_emptied": {"height_A": 0.0, "neighbours_A": {"Cu": [2.41, 2.41, 2.43, 2.43, 2.43, 2.43, 2.51, 2.51, 2.56, 2.56]}, "next_atom_beyond_those_A": 3.46, "Voronoi_volume_A3": 11.4}, "nearest_atom_to_that_site_now_A": 2.26, "Mo_to_that_A": 4.26, "over_the_lowest_form_eV": {"r²SCAN": 1.09}}, {"form": "G", "Mo": {"height_A": 1.39, "neighbours_A": {"Cu": [2.46, 2.48, 2.48, 2.55, 2.6, 2.67, 2.68, 2.69, 2.71]}, "next_atom_beyond_those_A": 3.08, "Voronoi_volume_A3": 14.3, "from_the_nearest_Cu_site_A": 1.35, "Bader_charge_e": 0.61, "moment_muB": 0.47}, "emptiest_Cu_site_before_it_was_emptied": {"height_A": 0.0, "neighbours_A": {"Cu": [2.41, 2.41, 2.43, 2.43, 2.43, 2.43, 2.51, 2.51, 2.56, 2.56]}, "next_atom_beyond_those_A": 3.46, "Voronoi_volume_A3": 11.4}, "nearest_atom_to_that_site_now_A": 1.85, "Mo_to_that_A": 1.85, "host_atoms_well_off_their_sites": 3, "over_the_lowest_form_eV": {"r²SCAN": 1.15}}], "lowest_form_over_the_lowest_state_of_Mo_here_eV": {"r²SCAN": 0.71, "PBEsol": 0.77, "RPBE": 0.59}, "main_hops": [{"hop": 1, "between_forms": ["F", "one that isn't listed"], "atoms_that_move_A": [["Cu", 2.47], ["Cu", 2.21], ["Mo", 0.91]], "Mo_at_the_top": {"height_A": 0.88, "neighbours_A": {"Cu": [2.36, 2.51, 2.55, 2.55, 2.63, 2.65, 2.67, 2.68, 2.71, 2.83]}, "next_atom_beyond_those_A": 3.12, "Voronoi_volume_A3": 13.7, "Bader_charge_e": 0.59, "moment_muB": 0.08}, "top_over_the_lowest_form_eV": {"r²SCAN": 1.25}}, {"hop": 2, "between_forms": ["F", "B"], "atoms_that_move_A": [["Cu", 2.37], ["Mo", 2.13]], "Mo_at_the_top": {"height_A": 1.09, "neighbours_A": {"Cu": [2.39, 2.46, 2.51, 2.54, 2.61, 2.66, 2.66, 2.7, 2.73, 2.89, 3.01]}, "next_atom_beyond_those_A": 3.25, "Voronoi_volume_A3": 13.5, "Bader_charge_e": 0.59, "moment_muB": 0.06}, "top_over_its_two_ends_eV": {"r²SCAN": [0.22, 0.82]}, "top_over_the_lowest_form_eV": {"r²SCAN": 1.31}}, {"hop": 3, "between_forms": ["E", "one that isn't listed"], "atoms_that_move_A": [["Mo", 2.22]], "Mo_at_the_top": {"height_A": 1.87, "neighbours_A": {"Cu": [2.58, 2.63, 2.64, 2.67, 2.68, 2.69, 2.73, 2.9, 2.96, 2.98, 3.03, 3.08, 3.12]}, "next_atom_beyond_those_A": 3.31, "Voronoi_volume_A3": 16.0, "Bader_charge_e": 0.65, "moment_muB": 2.11}, "top_over_the_lowest_form_eV": {"r²SCAN": 1.31}}, {"hop": 4, "between_forms": ["G", "C"], "atoms_that_move_A": [["Cu", 1.88], ["Cu", 1.48], ["Mo", 1.43], ["Cu", 1.08]], "Mo_at_the_top": {"height_A": 1.32, "neighbours_A": {"Cu": [2.53, 2.54, 2.56, 2.6, 2.63, 2.63, 2.68, 2.8, 2.86, 2.87]}, "next_atom_beyond_those_A": 3.23, "Voronoi_volume_A3": 14.9, "Bader_charge_e": 0.63, "moment_muB": 1.41}, "top_over_its_two_ends_eV": {"r²SCAN": [0.19, 0.84]}, "top_over_the_lowest_form_eV": {"r²SCAN": 1.34}}, {"hop": 5, "between_forms": ["one that isn't listed", "one that isn't listed"], "atoms_that_move_A": [["Cu", 2.06]], "Cu_at_the_top": {"height_A": 1.92, "neighbours_A": {"Cu": [2.3, 2.38, 2.44, 2.58, 2.68, 2.8, 2.85], "Mo": [2.48]}, "next_atom_beyond_those_A": 3.13, "Voronoi_volume_A3": 14.4, "Bader_charge_e": -0.04, "moment_muB": 0.0}, "top_over_the_lowest_form_eV": {"r²SCAN": 1.34}}, {"hop": 6, "between_forms": ["D", "E"], "atoms_that_move_A": [["Cu", 2.5]], "Cu_at_the_top": {"height_A": 2.23, "neighbours_A": {"Cu": [2.28, 2.36, 2.46, 2.54, 2.69, 2.84], "Mo": [2.55]}, "next_atom_beyond_those_A": 2.92, "Voronoi_volume_A3": 14.4, "Bader_charge_e": -0.01, "moment_muB": 0.0}, "top_over_its_two_ends_eV": {"r²SCAN": [0.59, 0.51]}, "top_over_the_lowest_form_eV": {"r²SCAN": 1.35}}], "lowest_route_along_[001]": {"hops_in_a_repeat": 6, "repeat_A": {"[001]": 3.58, "[1-30]": 0.0}, "highest_hop": 2, "migration_barrier_eV": {"r²SCAN": 1.31, "PBEsol": 1.26, "RPBE": 1.05}}, "lowest_route_along_[1-30]": {"hops_in_a_repeat": 15, "repeat_A": {"[001]": 0.0, "[1-30]": 5.65}, "highest_hop": 6, "migration_barrier_eV": {"r²SCAN": 1.35, "PBEsol": 1.36, "RPBE": 1.05}}}, {"defect": "Mo as an interstitial, or on a site beside an interstitial Cu atom", "searched": {"PET-MAD": {"starts": 133, "forms": 51, "paths": 318}, "r²SCAN": {"forms": 10, "paths": 7, "further_tops_looked_at": 3}}, "forms": [{"form": "A", "Mo": {"height_A": 0.0, "neighbours_A": {"Cu": [2.67, 2.67, 2.68, 2.68, 2.69, 2.69, 2.84, 2.85, 2.85, 2.86, 2.87, 2.87, 2.88, 2.88]}, "next_atom_beyond_those_A": 3.47, "Voronoi_volume_A3": 14.8, "from_the_nearest_Cu_site_A": 0.05, "Bader_charge_e": 0.69, "moment_muB": 1.6}, "Cu_atom_farthest_off_a_site": {"height_A": 0.03, "neighbours_A": {"Cu": [2.29, 2.3, 2.32, 2.36, 2.36, 2.36, 2.36, 2.51, 2.52, 2.73, 2.8]}, "next_atom_beyond_those_A": 3.78, "Voronoi_volume_A3": 10.3, "from_the_nearest_Cu_site_A": 1.93}, "Mo_to_that_A": 3.78, "host_atoms_well_off_their_sites": 1, "over_the_lowest_form_eV": {"r²SCAN": 0.0}}, {"form": "B", "Mo": {"height_A": 0.0, "neighbours_A": {"Cu": [2.61, 2.63, 2.63, 2.64, 2.66, 2.67, 2.8, 2.8, 2.81, 2.82, 2.84, 2.84, 2.94, 2.95]}, "next_atom_beyond_those_A": 3.49, "Voronoi_volume_A3": 14.3, "from_the_nearest_Cu_site_A": 0.05, "Bader_charge_e": 0.67, "moment_muB": 1.06}, "Cu_atom_farthest_off_a_site": {"height_A": 0.02, "neighbours_A": {"Cu": [2.3, 2.31, 2.31, 2.32, 2.33, 2.33, 2.33, 2.46, 2.55, 2.76, 2.82]}, "next_atom_beyond_those_A": 3.73, "Voronoi_volume_A3": 10.2, "from_the_nearest_Cu_site_A": 1.95}, "Mo_to_that_A": 4.15, "host_atoms_well_off_their_sites": 1, "over_the_lowest_form_eV": {"r²SCAN": 0.08}}, {"form": "C", "Mo": {"height_A": 1.67, "neighbours_A": {"Cu": [2.45, 2.52, 2.52, 2.53, 2.54, 2.54, 2.58, 2.58, 2.63, 2.69, 2.69, 2.83]}, "next_atom_beyond_those_A": 3.34, "Voronoi_volume_A3": 12.2, "from_the_nearest_Cu_site_A": 0.12, "Bader_charge_e": 0.58, "moment_muB": 0.0}, "Cu_atom_farthest_off_a_site": {"height_A": 0.26, "neighbours_A": {"Cu": [2.29, 2.3, 2.33, 2.33, 2.39, 2.39, 2.5, 2.65, 2.65], "Mo": [2.45]}, "next_atom_beyond_those_A": 3.11, "Voronoi_volume_A3": 10.7, "from_the_nearest_Cu_site_A": 1.88}, "Mo_to_that_A": 2.45, "host_atoms_well_off_their_sites": 1, "over_the_lowest_form_eV": {"r²SCAN": 0.74}}, {"form": "D", "Mo": {"height_A": 1.1, "neighbours_A": {"Cu": [2.44, 2.45, 2.48, 2.5, 2.51, 2.6, 2.61, 2.61, 2.62, 2.87, 2.88, 3.12]}, "next_atom_beyond_those_A": 3.49, "Voronoi_volume_A3": 12.8, "from_the_nearest_Cu_site_A": 0.3, "Bader_charge_e": 0.57, "moment_muB": 0.0}, "Cu_atom_farthest_off_a_site": {"height_A": 0.12, "neighbours_A": {"Cu": [2.28, 2.32, 2.33, 2.34, 2.34, 2.35, 2.5, 2.57, 2.69, 2.93], "Mo": [2.48]}, "next_atom_beyond_those_A": 3.73, "Voronoi_volume_A3": 10.5, "from_the_nearest_Cu_site_A": 1.95}, "Mo_to_that_A": 2.48, "host_atoms_well_off_their_sites": 1, "over_the_lowest_form_eV": {"r²SCAN": 0.97}}, {"form": "E", "Mo": {"height_A": 0.69, "neighbours_A": {"Cu": [2.41, 2.43, 2.47, 2.6, 2.61, 2.62, 2.62, 2.68, 2.69, 2.73, 2.99, 3.01]}, "next_atom_beyond_those_A": 3.14, "Voronoi_volume_A3": 12.9, "from_the_nearest_Cu_site_A": 1.72, "Bader_charge_e": 0.59, "moment_muB": 0.0}, "host_atoms_well_off_their_sites": 3, "over_the_lowest_form_eV": {"r²SCAN": 1.2}}, {"form": "F", "Mo": {"height_A": 1.69, "neighbours_A": {"Cu": [2.44, 2.45, 2.48, 2.51, 2.53, 2.58, 2.61, 2.63, 2.65, 2.71, 2.97]}, "next_atom_beyond_those_A": 3.35, "Voronoi_volume_A3": 12.9, "from_the_nearest_Cu_site_A": 1.35, "Bader_charge_e": 0.57, "moment_muB": 0.0}, "Cu_atom_farthest_off_a_site": {"height_A": 1.63, "neighbours_A": {"Cu": [2.35, 2.38, 2.39, 2.43, 2.45, 2.48, 2.61, 2.72, 2.75], "Mo": [2.63]}, "next_atom_beyond_those_A": 3.05, "Voronoi_volume_A3": 12.2, "from_the_nearest_Cu_site_A": 1.38}, "Mo_to_that_A": 2.63, "host_atoms_well_off_their_sites": 3, "over_the_lowest_form_eV": {"r²SCAN": 1.4}}], "lowest_form_over_the_lowest_state_of_Mo_here_eV": {"r²SCAN": 0.31, "PBEsol": 0.33, "RPBE": 0.3}, "main_hops": [{"hop": 1, "between_forms": ["D", "E"], "atoms_that_move_A": [["Mo", 1.61], ["Cu", 1.45], ["Cu", 1.03]], "Mo_at_the_top": {"height_A": 0.68, "neighbours_A": {"Cu": [2.41, 2.44, 2.44, 2.46, 2.57, 2.59, 2.6, 2.67, 2.81, 2.93, 2.99]}, "next_atom_beyond_those_A": 3.21, "Voronoi_volume_A3": 13.0, "Bader_charge_e": 0.57, "moment_muB": 0.0}, "top_over_its_two_ends_eV": {"r²SCAN": [0.34, 0.11]}, "top_over_the_lowest_form_eV": {"r²SCAN": 1.31}}, {"hop": 2, "between_forms": ["one that isn't listed", "D"], "atoms_that_move_A": [["Cu", 1.84], ["Cu", 1.54], ["Mo", 1.19]], "Mo_at_the_top": {"height_A": 1.17, "neighbours_A": {"Cu": [2.41, 2.48, 2.48, 2.53, 2.57, 2.66, 2.66, 2.71, 2.79, 2.9, 3.05]}, "next_atom_beyond_those_A": 3.22, "Voronoi_volume_A3": 13.7, "Bader_charge_e": 0.63, "moment_muB": -0.0}, "top_over_the_lowest_form_eV": {"r²SCAN": 1.34}}, {"hop": 3, "between_forms": ["F", "one that isn't listed"], "atoms_that_move_A": [["Mo", 1.41], ["Cu", 1.38], ["Cu", 1.31], ["Cu", 0.98]], "Mo_at_the_top": {"height_A": 1.81, "neighbours_A": {"Cu": [2.45, 2.46, 2.48, 2.51, 2.54, 2.61, 2.62, 2.67, 2.68]}, "next_atom_beyond_those_A": 3.01, "Voronoi_volume_A3": 13.2, "Bader_charge_e": 0.59, "moment_muB": 0.0}, "top_over_the_lowest_form_eV": {"r²SCAN": 1.57}}, {"hop": 4, "between_forms": ["C", "F"], "atoms_that_move_A": [["Cu", 1.37], ["Mo", 1.29], ["Cu", 1.21], ["Cu", 0.99]], "Mo_at_the_top": {"height_A": 1.61, "neighbours_A": {"Cu": [2.46, 2.47, 2.48, 2.5, 2.5, 2.52, 2.57, 2.61, 2.68]}, "next_atom_beyond_those_A": 3.01, "Voronoi_volume_A3": 12.9, "Bader_charge_e": 0.58, "moment_muB": 0.0}, "top_over_its_two_ends_eV": {"r²SCAN": [0.88, 0.22]}, "top_over_the_lowest_form_eV": {"r²SCAN": 1.63}}], "lowest_route_along_[001]": {"hops_in_a_repeat": 7, "repeat_A": {"[001]": 3.58, "[1-30]": 0.0}, "highest_hop": 2, "migration_barrier_eV": {"r²SCAN": 1.34, "PBEsol": 1.3, "RPBE": 1.06}}, "lowest_route_along_[1-30]": {"hops_in_a_repeat": 8, "repeat_A": {"[001]": 0.0, "[1-30]": 5.65}, "highest_hop": 4, "migration_barrier_eV": {"r²SCAN": 1.63, "PBEsol": 1.6, "RPBE": 1.27}}}], "result": {"in the perfect crystal": {"carried_in_r²SCAN_by": "Mo in place of Cu, with one Cu vacancy", "activation_energy_eV": {"r²SCAN": 1.97, "PBEsol": 2.17, "RPBE": 1.87}}, "along [001]": {"carried_in_r²SCAN_by": "Mo as an interstitial, or on a site beside an interstitial Cu atom", "activation_energy_eV": {"r²SCAN": 1.64, "PBEsol": 1.63, "RPBE": 1.35}}, "along [1-30]": {"carried_in_r²SCAN_by": "Mo as an interstitial, or on a site beside an interstitial Cu atom", "activation_energy_eV": {"r²SCAN": 1.93, "PBEsol": 1.93, "RPBE": 1.57}}, "segregation_energy_eV_negative_if_bound": {"r²SCAN": -0.82, "PBEsol": -0.78, "RPBE": -0.54}, "easiest_top_over_the_lowest_state_in_the_perfect_crystal_eV": {"r²SCAN": 0.83, "PBEsol": 0.85, "RPBE": 0.82}, "easiest_direction_less_the_perfect_crystal_eV": {"r²SCAN": -0.33, "PBEsol": -0.55, "RPBE": -0.52}, "agreement": "The methods agree on the sign. In r²SCAN, PBEsol and RPBE the activation energy is lower along the boundary. They span 0.22 eV, or 40% of the largest.", "with_the_segregation_energy_counted": {"about": "That difference plus the segregation energy is the change in the activation energy of the flux of Mo, while it's dilute and in equilibrium with the perfect crystal. A strongly bound one soon fills its sites, and then gains less.", "easiest_direction_less_the_perfect_crystal_eV": {"r²SCAN": -1.15, "PBEsol": -1.33, "RPBE": -1.06}, "agreement": "The methods agree on the sign. In r²SCAN, PBEsol and RPBE that flux has a lower activation energy along the boundary. They span 0.27 eV, or 20% of the largest."}, "log10_rates": {"about": "The common logarithm of (kT/h) exp(−E/kT), per second, with that activation energy as E. The prefactor is assumed, and entropies and correlation are left out, so it may be off by a few powers of ten.", "at_100_C": {"easiest direction": {"r²SCAN": -9.3, "PBEsol": -9.1, "RPBE": -5.3, "spread": 4.0}, "perfect crystal": {"r²SCAN": -13.7, "PBEsol": -16.4, "RPBE": -12.4, "spread": 4.0}}, "at_400_C": {"easiest direction": {"r²SCAN": 0.9, "PBEsol": 0.9, "RPBE": 3.0, "spread": 2.1}, "perfect crystal": {"r²SCAN": -1.6, "PBEsol": -3.1, "RPBE": -0.9, "spread": 2.2}}}}, "structures": {"of": "Mo as an interstitial, or on a site beside an interstitial Cu atom, at the boundary, relaxed in r²SCAN", "cell_A": [[7.1513, 5.6536, 0.0], [-7.1513, 5.6536, 0.0], [0.0, 0.0, 23.2678]], "boundary_at_z_A": 11.63, "symbols": "Cu Cu Cu Cu Cu Cu Cu Cu Cu Cu Cu Cu Cu Cu Cu Cu Cu Cu Cu Cu Cu Cu Cu Cu Cu Cu Cu Cu Cu Cu Cu Cu Cu Cu Cu Cu Cu Cu Cu Cu Cu Cu Cu Cu Cu Cu Cu Cu Cu Cu Cu Cu Cu Cu Cu Cu Cu Cu Cu Cu Cu Cu Cu Cu Cu Cu Cu Cu Cu Cu Cu Cu Cu Cu Cu Cu Cu Cu Cu Cu Cu Cu Cu Cu Cu Cu Cu Cu Cu Cu Cu Cu Cu Cu Cu Cu Cu Cu Cu Cu Cu Cu Cu Cu Cu Cu Cu Cu Cu Cu Cu Cu Cu Cu Cu Cu Cu Cu Cu Cu Cu Cu Cu Cu Cu Cu Cu Cu Cu Cu Cu Cu Cu Cu Cu Cu Cu Cu Cu Cu Cu Cu Cu Cu Cu Cu Cu Cu Cu Cu Cu Cu Cu Cu Cu Cu Cu Cu Cu Cu Mo", "lowest_form_A": [[-0.89, 10.37, 0.0], [-2.68, 6.55, 0.0], [-2.68, 8.78, 1.15], [-0.89, 7.06, 1.56], [-0.89, 7.06, 21.7], [-2.68, 8.78, 22.12], [2.68, 4.71, 0.0], [0.89, 0.9, 0.0], [0.89, 3.13, 1.15], [2.68, 1.4, 1.56], [2.68, 1.4, 21.7], [0.89, 3.13, 22.12], [2.68, 10.37, 0.0], [0.89, 6.55, 0.0], [0.89, 8.78, 1.15], [2.68, 7.06, 1.56], [2.68, 7.06, 21.7], [0.89, 8.78, 22.12], [6.26, 10.37, 0.0], [4.47, 6.55, 0.0], [4.47, 8.78, 1.15], [6.26, 7.06, 1.56], [6.26, 7.06, 21.7], [4.47, 8.78, 22.12], [-2.68, 11.01, 2.09], [-0.89, 9.35, 2.7], [-2.68, 7.6, 3.28], [-0.89, 5.93, 3.82], [-2.68, 9.89, 4.37], [-0.88, 8.18, 4.96], [-2.67, 6.49, 5.52], [-0.89, 10.44, 6.06], [-2.68, 8.75, 6.62], [-0.86, 7.04, 7.23], [-2.68, 11.0, 7.75], [-0.9, 9.32, 8.31], [-2.7, 7.58, 8.81], [-0.89, 5.89, 9.5], [-2.66, 9.91, 9.99], [-1.08, 8.09, 10.45], [-2.79, 6.49, 11.62], [-0.87, 10.31, 11.63], [-1.11, 8.1, 12.81], [-2.66, 9.93, 13.27], [-0.88, 5.91, 13.75], [-2.7, 7.6, 14.46], [-0.9, 9.34, 14.95], [-2.69, 11.02, 15.51], [-0.86, 7.06, 16.03], [-2.68, 8.76, 16.65], [-0.89, 10.46, 17.2], [-2.67, 6.5, 17.74], [-0.88, 8.19, 18.3], [-2.68, 9.9, 18.89], [-0.89, 5.93, 19.45], [-2.68, 7.61, 19.98], [-0.89, 9.35, 20.57], [-2.68, 11.01, 21.18], [0.89, 5.36, 2.09], [2.68, 3.7, 2.69], [0.89, 1.95, 3.27], [2.69, 0.27, 3.81], [0.9, 4.23, 4.37], [2.68, 2.54, 4.94], [0.9, 0.84, 5.49], [2.67, 4.79, 6.07], [0.9, 3.09, 6.64], [2.67, 1.39, 7.19], [0.9, 5.35, 7.81], [2.68, 3.66, 8.31], [0.9, 1.92, 8.94], [2.71, 0.3, 9.51], [0.9, 4.15, 10.11], [2.77, 2.52, 10.47], [0.9, -1.25, 13.37], [2.78, 4.7, 11.63], [2.78, 2.53, 12.8], [0.9, 4.18, 13.14], [2.72, 0.32, 13.75], [0.9, 1.94, 14.32], [2.67, 3.68, 14.95], [0.9, 5.37, 15.45], [2.66, 1.4, 16.08], [0.9, 3.1, 16.63], [2.67, 4.81, 17.19], [0.9, 0.85, 17.78], [2.68, 2.54, 18.32], [0.9, 4.24, 18.9], [2.69, 0.28, 19.45], [0.9, 1.96, 19.99], [2.68, 3.7, 20.58], [0.9, 5.36, 21.18], [0.89, 11.01, 2.1], [2.68, 9.35, 2.7], [0.89, 7.6, 3.28], [2.68, 5.92, 3.82], [0.89, 9.88, 4.38], [2.68, 8.18, 4.96], [0.9, 6.48, 5.52], [2.68, 10.44, 6.06], [0.9, 8.74, 6.66], [2.66, 7.04, 7.23], [0.9, 11.03, 7.72], [2.69, 9.32, 8.31], [0.9, 7.61, 9.01], [2.68, 5.89, 9.5], [0.9, 10.02, 9.9], [2.88, 8.08, 10.45], [0.9, 6.23, 11.55], [2.67, 10.3, 11.63], [2.91, 8.1, 12.81], [0.9, 8.52, 11.66], [2.68, 5.9, 13.75], [0.9, 7.63, 14.24], [2.69, 9.34, 14.95], [0.9, 11.05, 15.55], [2.66, 7.06, 16.03], [0.9, 8.76, 16.6], [2.69, 10.46, 17.2], [0.9, 6.49, 17.74], [2.68, 8.19, 18.3], [0.9, 9.89, 18.88], [2.68, 5.93, 19.45], [0.9, 7.61, 19.98], [2.68, 9.35, 20.57], [0.9, 11.01, 21.17], [4.47, 11.01, 2.09], [6.26, 9.35, 2.69], [4.47, 7.6, 3.28], [6.25, 5.93, 3.81], [4.47, 9.89, 4.37], [6.26, 8.19, 4.95], [4.46, 6.48, 5.52], [6.27, 10.45, 6.07], [4.47, 8.75, 6.62], [6.28, 7.04, 7.19], [4.48, 11.0, 7.75], [6.27, 9.32, 8.31], [4.5, 7.58, 8.81], [6.24, 5.95, 9.51], [4.46, 9.91, 9.99], [6.18, 8.17, 10.47], [4.58, 6.49, 11.63], [6.17, 10.36, 11.63], [6.17, 8.19, 12.8], [4.46, 9.93, 13.27], [6.23, 5.97, 13.76], [4.5, 7.6, 14.46], [6.28, 9.34, 14.95], [4.48, 11.01, 15.51], [6.28, 7.06, 16.08], [4.48, 8.76, 16.65], [6.28, 10.46, 17.2], [4.46, 6.5, 17.74], [6.26, 8.2, 18.32], [4.47, 9.9, 18.89], [6.25, 5.93, 19.45], [4.47, 7.61, 19.98], [6.26, 9.35, 20.58], [4.47, 11.01, 21.18], [0.9, 0.99, 11.63]], "top_of_the_easiest_route_A": [[-0.89, 10.37, 0.0], [-2.68, 6.55, 0.0], [-2.68, 8.78, 1.15], [-0.89, 7.06, 1.56], [-0.89, 7.06, 21.7], [-2.68, 8.78, 22.12], [2.68, 4.71, 0.0], [0.89, 0.9, 0.0], [0.89, 3.13, 1.15], [2.68, 1.4, 1.56], [2.68, 1.4, 21.7], [0.89, 3.13, 22.12], [2.68, 10.37, 0.0], [0.89, 6.55, 0.0], [0.89, 8.78, 1.15], [2.68, 7.06, 1.56], [2.68, 7.06, 21.7], [0.89, 8.78, 22.12], [6.26, 10.37, 0.0], [4.47, 6.55, 0.0], [4.47, 8.78, 1.15], [6.26, 7.06, 1.56], [6.26, 7.06, 21.7], [4.47, 8.78, 22.12], [-2.68, 11.0, 2.08], [-0.9, 9.34, 2.69], [-2.68, 7.59, 3.27], [-0.9, 5.91, 3.8], [-2.68, 9.87, 4.36], [-0.9, 8.16, 4.94], [-2.68, 6.46, 5.5], [-0.89, 10.42, 6.04], [-2.68, 8.72, 6.61], [-0.91, 7.01, 7.2], [-2.66, 10.98, 7.73], [-0.89, 9.28, 8.27], [-2.73, 7.54, 8.86], [-0.95, 5.85, 9.46], [-2.63, 9.83, 9.97], [-1.0, 8.07, 10.43], [-2.77, 6.46, 11.48], [-0.83, 10.43, 11.65], [-1.34, 8.24, 12.76], [-2.78, 10.25, 13.24], [-0.83, 5.96, 13.68], [-2.66, 7.6, 14.56], [-0.95, 9.39, 14.94], [-2.73, 11.05, 15.53], [-0.86, 7.09, 16.07], [-2.7, 8.8, 16.68], [-0.9, 10.47, 17.21], [-2.67, 6.5, 17.75], [-0.89, 8.21, 18.32], [-2.69, 9.92, 18.91], [-0.89, 5.94, 19.46], [-2.68, 7.62, 19.99], [-0.89, 9.36, 20.58], [-2.68, 11.02, 21.18], [0.9, 5.35, 2.08], [2.68, 3.69, 2.69], [0.9, 1.94, 3.27], [2.68, 0.26, 3.8], [0.9, 4.22, 4.36], [2.68, 2.52, 4.93], [0.9, 0.81, 5.48], [2.68, 4.78, 6.06], [0.91, 3.07, 6.61], [2.68, 1.35, 7.18], [0.88, 5.33, 7.74], [2.69, 3.63, 8.29], [0.93, 1.89, 8.84], [2.68, 0.24, 9.53], [0.89, 4.18, 9.97], [2.65, 2.49, 10.48], [2.81, 0.33, 13.75], [2.78, 4.77, 11.5], [3.05, 2.54, 12.78], [0.88, 3.61, 12.51], [4.48, -1.41, 13.28], [0.96, 1.9, 14.26], [2.64, 3.68, 14.94], [0.81, 5.38, 15.58], [2.68, 1.4, 16.09], [0.91, 3.1, 16.63], [2.66, 4.82, 17.2], [0.92, 0.85, 17.81], [2.68, 2.55, 18.34], [0.9, 4.25, 18.91], [2.7, 0.28, 19.47], [0.9, 1.96, 20.01], [2.68, 3.71, 20.58], [0.9, 5.36, 21.18], [0.89, 11.0, 2.08], [2.68, 9.34, 2.69], [0.89, 7.59, 3.27], [2.68, 5.91, 3.81], [0.89, 9.87, 4.36], [2.68, 8.16, 4.93], [0.89, 6.46, 5.5], [2.69, 10.42, 6.02], [0.89, 8.71, 6.62], [2.68, 7.03, 7.19], [0.92, 10.98, 7.71], [2.68, 9.29, 8.26], [0.86, 7.55, 8.9], [2.69, 5.88, 9.39], [0.9, 9.9, 9.92], [0.85, 8.51, 11.84], [0.82, 6.24, 11.33], [2.67, 10.24, 11.68], [1.98, 5.61, 13.58], [0.92, 10.16, 13.41], [1.0, 0.98, 11.75], [0.81, 7.72, 14.25], [2.71, 9.35, 14.94], [0.92, 11.07, 15.59], [2.6, 7.05, 15.93], [0.89, 8.78, 16.6], [2.7, 10.46, 17.21], [0.9, 6.52, 17.77], [2.67, 8.19, 18.3], [0.9, 9.9, 18.89], [2.68, 5.94, 19.46], [0.9, 7.62, 20.0], [2.68, 9.35, 20.58], [0.9, 11.01, 21.18], [4.47, 11.0, 2.08], [6.26, 9.34, 2.68], [4.47, 7.59, 3.27], [6.26, 5.91, 3.8], [4.47, 9.87, 4.35], [6.26, 8.17, 4.93], [4.47, 6.46, 5.5], [6.26, 10.42, 6.05], [4.47, 8.72, 6.6], [6.28, 7.02, 7.16], [4.45, 10.96, 7.75], [6.26, 9.28, 8.28], [4.51, 7.56, 8.83], [6.31, 5.89, 9.42], [4.43, 9.8, 9.99], [6.36, 8.12, 10.44], [4.58, 6.48, 11.15], [6.12, 10.32, 11.6], [5.93, 8.01, 12.7], [2.72, 8.08, 10.38], [6.25, 5.98, 13.87], [4.6, 7.67, 14.65], [6.41, 9.34, 14.81], [4.55, 11.0, 15.5], [6.35, 7.08, 16.14], [4.49, 8.8, 16.71], [6.26, 10.45, 17.22], [4.45, 6.52, 17.73], [6.27, 8.2, 18.35], [4.47, 9.9, 18.92], [6.25, 5.94, 19.46], [4.46, 7.61, 19.98], [6.26, 9.36, 20.59], [4.47, 11.01, 21.19], [3.04, 7.71, 12.81]]}, "run_times": ["search for forms and paths on the learned potential PET-MAD, 21 runs (107 to 161 atoms): 1 to 4,255 s each on 8 vCPUs (AMD EPYC, AMD EPYC 9755, Intel Xeon).", "search for forms and paths on the learned potential PET-MAD, 3 runs (159 to 161 atoms): 33 to 5,478 s each on 16 vCPUs (AMD EPYC 9755).", "force constants on the learned potential PET-MAD, from which DFT's optimiser starts, 36 runs (159 to 161 atoms): 63 to 187 s each on 8 vCPUs (AMD EPYC 9755).", "r²SCAN relaxations of forms, paths and saddles in the DFT code, 40 runs (159 to 161 atoms): 18 to 135 s each on one H100.", "r²SCAN single point, with a search for lower electronic states, in the DFT code, 30 runs (107 to 161 atoms): 32 to 105 s each on one H100.", "PBEsol stresses of the perfect crystal, for its lattice, in the DFT code (1 atoms): 4 s on 16 vCPUs (AMD EPYC).", "PBEsol single point, with a search for lower electronic states, in the DFT code, 14 runs (107 to 161 atoms): 21 to 44 s each on one H100.", "RPBE stresses of the perfect crystal, for its lattice, in the DFT code (1 atoms): 5 s on 16 vCPUs (AMD EPYC).", "RPBE single point, with a search for lower electronic states, in the DFT code, 14 runs (107 to 161 atoms): 25 to 51 s each on one H100.", "r²SCAN single point, with a search for lower electronic states, in the DFT code, 2 runs (108 to 160 atoms): 371 to 796 s each on 16 vCPUs (AMD EPYC).", "PBEsol single point, with a search for lower electronic states, in the DFT code (160 atoms): 453 s on 16 vCPUs (AMD EPYC).", "RPBE single point, with a search for lower electronic states, in the DFT code (160 atoms): 482 s on 16 vCPUs (AMD EPYC).", "r²SCAN relaxations of forms, paths and saddles in the DFT code, 8 runs (107 to 108 atoms): 783 to 1,714 s each on 8 vCPUs (AMD EPYC 9755).", "PBEsol single point, with a search for lower electronic states, in the DFT code (108 atoms): 311 s on 8 vCPUs (AMD EPYC).", "RPBE single point, with a search for lower electronic states, in the DFT code (108 atoms): 339 s on 8 vCPUs (AMD EPYC)."]}